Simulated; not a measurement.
{"material": "A monolayer of In₂SeTe₂ (Se–In–Te–In–Te from the bottom), of α-In₂Se₃'s type", "series": ["Monolayers of α-In₂Se₃'s type, with X–In–Te–In–Te from the bottom: the element X changes", "Monolayers of α-In₂Se₃'s type, with Se–X–Te–X–Te from the bottom: the element X changes", "Monolayers of α-In₂Se₃'s type, with Se–In–X–In–Te from the bottom: the element X changes", "Monolayers of α-In₂Se₃'s type, with Se–In–Te–In–X from the bottom: the element X changes"], "method": "Plane-wave PAW DFT in VASP, with static nuclei and a dipole correction, for a free-standing layer. It's relaxed in r²SCAN+rVV10 at 500 eV and 9×9 k-points, and everything is relaxed again in each of r²SCAN, PBEsol and LDA. In r²SCAN+rVV10, r²SCAN, PBEsol and LDA, in which some of its forms have small gaps, the energies of its path and forms are instead from single points on those structures, with 18×18 k-points. The search's forms have no such points. The polar form's lattice is relaxed. HSE06 gives single points on the r²SCAN+rVV10 structures, at 350 eV and 6×6 k-points. Levels are generalised Kohn–Sham ones, on the mesh and the lines of symmetry, or for HSE06 on its mesh and at the main method's edges and valleys. Spin–orbit coupling is left out unless it's named, and starts with spin were tried in r²SCAN+rVV10. The layer's type of structure is assumed, and it may never have been made in that form. The polar form is tested by shaking it and relaxing it again without symmetry, in one cell. A reversal is the same in every cell, on the polar form's lattice. Its path is a climbing-image elastic band without symmetry, by way of the lowest of several forms that lie midway between the polarities. Any other of those that lies under that band's top gets a band too, and the lowest top, to within 1%, is the barrier. It's tested for a lower way beside it, by its curvatures or, if it's a midway form, by a shake. HSE06's barrier is the summit of a curve through its energies and slopes at every point of r²SCAN+rVV10's path, and not its own saddle's. Real layers switch by nuclei and moving walls, so the barrier gives no coercive field or Curie temperature. Where a gap is closed, or so small that the smearing lets charge cross it, those k-points are too few. So unless a doubt says otherwise, the levels there, and any step and moved electrons, are from single points with 24×24 or 30×30 k-points and a smearing of 0.01 eV. Those points aren't used for the structures, energies or paths. The FFT grids are set by hand, so that compared runs share them, and VASP warns wherever one is under its accurate size.", "definitions": "The cell is hexagonal, with 5 atoms. In the polar form the planes are stacked as AbBcA from the bottom, so that the lower metal is fourfold and the upper one sixfold, and reversal swaps those. The polar shift is the middle anion's height over the metals' mean. A metal counts as sixfold if its second distance to that anion is under 1.38 times its first, unless both metals' are over 1.3 times and they have slid over 0.3 of the lattice constant from the stacking AbCaB. The potential's step is the electrostatic potential in the vacuum above less that below, and so is positive where the dipole points up. An electron's vacuum level is that much higher below than above. The polarisation is the dipole per area, which is ε₀ times the step. The barrier is the top of the path over the polar form, with that form's lattice held.", "known_errors": ["Against measurements, r²SCAN+rVV10's mean absolute error, as a share of their mean, is 0.4% for lattice constants (16 values; 8% in changes between like cases, with 15 of 16 the right way; mark met); 21% for polar displacements in the types of NbOI₂ and CuInP₂S₆ (8 values, mostly too low; 33% in changes between like cases, with 5 of 5 the right way; mark missed); 5% for the metals' pairing in NbOI₂'s type (3 values, mostly too high; 16% in changes between like cases, with 3 of 3 the right way; mark met); and it's right on whether one cell is polar, antipolar or centred for 17 of 17 compounds (mark met). The marks are our own, and were set beforehand. Nearly all those measurements are of bulk crystals, and some at room temperature. They don't include the lattices of SnS, SnSe, GeS or GeSe, on which the methods differ far more.", "Polarisations and barriers weren't checked against measurements. In an early sample of these monolayers, r²SCAN+rVV10's barriers differ from the RPA's by 4.6% (4 cases, mostly above, and 8% at worst). A barrier depends steeply on the lattice. Repeats with other shakes and four times the search found no lower form, and moved the relaxed barriers by up to 0.2 meV a cell in SnS, GeSe and In₂Se₃, and 2.5 meV (0.9%) in CuInP₂S₆.", "In an early sample, Quantum ESPRESSO differs from VASP by 0.1% (2 cases, mostly below, and 0.8% at worst) in the polarisation, and 3.0% (2 cases, and 47% at worst) in the barrier. Each such percentage is the sum of the differences' sizes over the sum of the values'. A later case can differ by more than the sample's worst.", "Band edges and gaps weren't checked against measurements. These methods' gaps, HSE06's included, are usually under a free layer's quasiparticle gap."], "doubts": ["Some of these results are doubtful; see the notes after them."], "verdict": {"r²SCAN+rVV10": "The polar form is a local minimum.", "r²SCAN": "The polar form is a local minimum.", "PBEsol": "The polar form is a local minimum.", "LDA": "The polar form is a local minimum.", "methods_agree_on_whether_it_has_a_stable_polar_form": "yes", "lower_forms": "Another form, listed below or met on the path of reversal, lies under it by at least 16 meV a cell in r²SCAN+rVV10, 44 meV a cell in PBEsol and 59 meV a cell in LDA."}, "form_relaxed_from_a_polar_start": {"r²SCAN+rVV10": {"lattice_A": [4.216], "thickness_A": 7.21, "polar_shift_A": 0.445}, "r²SCAN": {"lattice_A": [4.241], "thickness_A": 7.2, "polar_shift_A": 0.448}, "PBEsol": {"lattice_A": [4.198], "thickness_A": 7.2, "polar_shift_A": 0.464}, "LDA": {"lattice_A": [4.157], "thickness_A": 7.16, "polar_shift_A": 0.459}, "r²SCAN+rVV10_bonds_A": ["In: 3 Se at 2.69, 1 Te at 2.72", "In: 3 Te at 2.86, 3 Te at 3.05"], "polarisation_pC_per_m": {"r²SCAN+rVV10": -7.21, "r²SCAN": -7.03, "PBEsol": -5.76, "LDA": -5.93, "HSE06": -7.5}, "potential's_step_V": {"r²SCAN+rVV10": -0.814, "r²SCAN": -0.794, "PBEsol": -0.651, "LDA": -0.669, "HSE06": -0.847}, "gap_eV": {"r²SCAN+rVV10": 0.09, "r²SCAN": 0.096, "PBEsol": -0.085, "PBEsol with spin–orbit coupling": 0.063, "LDA": -0.077, "HSE06": 0.361}, "valence_and_conduction_edges_against_the_vacuum_above_eV": {"r²SCAN+rVV10": [-5.588, -5.497], "r²SCAN": [-5.612, -5.516], "PBEsol": [-5.29, -5.374], "PBEsol with spin–orbit coupling": [-5.216, -5.154], "LDA": [-5.413, -5.489], "HSE06": [-5.763, -5.402]}, "their_places": {"r²SCAN+rVV10": ["0.23 of the way from Γ to M", "Γ"], "PBEsol with spin–orbit coupling": ["0.14 of the way from Γ to M", "0.08 of the way from Γ to K"], "HSE06": ["0.23 of the way from Γ to M", "Γ"]}}, "reversed_form_on_the_same_lattice": {"energy_meV_per_cell": {"r²SCAN+rVV10": 13.5, "r²SCAN": 10.8, "PBEsol": 16.3, "LDA": 15.9, "HSE06": 16.4}, "potential's_step_V": {"r²SCAN+rVV10": 1.357, "r²SCAN": 1.35, "PBEsol": 1.239, "LDA": 1.262, "HSE06": 1.382}, "r²SCAN+rVV10_bonds_A": ["In: 3 Se at 2.74, 3 Te at 3.05", "In: 1 Te at 2.71, 3 Te at 2.82"], "gap_eV": {"r²SCAN+rVV10": 0.985, "r²SCAN": 0.968, "PBEsol": 0.644, "PBEsol with spin–orbit coupling": 0.388, "LDA": 0.616, "HSE06": 1.291}, "valence_and_conduction_edges_against_the_vacuum_above_eV": {"r²SCAN+rVV10": [-4.77, -3.784], "r²SCAN": [-4.794, -3.825], "PBEsol": [-4.568, -3.924], "PBEsol with spin–orbit coupling": [-4.293, -3.905], "LDA": [-4.688, -4.072], "HSE06": [-4.946, -3.655]}, "their_places": {"r²SCAN+rVV10": ["0.09 of the way from Γ to M", "Γ"], "PBEsol with spin–orbit coupling": ["Γ", "Γ"], "HSE06": ["0.09 of the way from Γ to M", "Γ"]}}, "other_forms'_energies_on_that_lattice_meV_per_cell": {"with sixfold metals and the middle anion centred (AbCaB)": {"r²SCAN+rVV10": 90.75, "r²SCAN": 155.96, "PBEsol": 33.86, "LDA": 2.44, "HSE06": 209.98}, "with sixfold metals and the middle anion off-centre": {"r²SCAN+rVV10": -1.48, "r²SCAN": 38.08, "PBEsol": -26.81, "LDA": -43.41}, "polar, but stacked as AbBaC": {"r²SCAN+rVV10": 2.6, "r²SCAN": 1.5, "PBEsol": 6.19, "LDA": 8.47}}, "other_forms'_energies_on_their_own_lattices_meV_per_cell": {"with sixfold metals and the middle anion centred (AbCaB)": {"r²SCAN+rVV10": 57.45, "r²SCAN": 123.57, "PBEsol": -19.45, "LDA": -49.9}, "with sixfold metals and the middle anion off-centre": {"r²SCAN+rVV10": -15.67, "r²SCAN": 27.51, "PBEsol": -44.36, "LDA": -59.35}, "polar, but stacked as AbBaC": {"r²SCAN+rVV10": 2.42, "r²SCAN": 1.35, "PBEsol": 5.96, "LDA": 8.16}, "with the polarity reversed": {"r²SCAN+rVV10": 13.38, "r²SCAN": 10.76, "PBEsol": 16.12, "LDA": 15.7}}, "reversal_with_the_lattice_held": {"barrier_meV_per_cell": {"r²SCAN+rVV10": 40.82, "r²SCAN": 59.36, "PBEsol": 44.14, "LDA": 42.7, "HSE06": 66.94}, "barrier_back_from_the_reversed_form_meV_per_cell": {"r²SCAN+rVV10": 27.36, "r²SCAN": 48.53, "PBEsol": 27.88, "LDA": 26.79}, "deeper_well": "In PBEsol and LDA this path passes through a deeper well, out of which the climb is greater than the barrier.", "methods_agree_that_the_top_is_above_the_polar_form": "yes", "route": {"r²SCAN+rVV10": "Relaxed along its whole length. On part of it both metals are sixfold.", "r²SCAN": "Relaxed along its whole length. On part of it both metals are sixfold.", "PBEsol": "Relaxed along its whole length. On part of it both metals are sixfold.", "LDA": "Relaxed along its whole length. On part of it both metals are sixfold. Another band has its top at 42.7 meV."}, "r²SCAN+rVV10_path": {"distance_over_all_atoms_A": [0.0, 0.4, 0.81, 1.22, 1.62, 2.03, 2.44, 2.87, 3.31, 3.75, 4.04, 4.45, 4.86, 5.27], "energy_meV_per_cell": [0.0, 4.4, 12.8, 19.3, 18.1, 8.9, 0.0, 14.9, 31.3, 40.8, 39.8, 30.3, 18.9, 13.5], "HSE06_energy_meV_per_cell": [0.0, 5.9, 18.1, 31.2, 39.5, 42.8, 50.5, 63.4, 66.5, 63.1, 55.0, 39.0, 23.4, 16.4], "polar_shift_A": [0.44, 0.44, 0.4, 0.33, 0.25, 0.16, 0.06, -0.05, -0.16, -0.26, -0.32, -0.38, -0.42, -0.44], "potential's_step_V": [-0.81, -0.81, -0.75, -0.64, -0.48, -0.26, 0.03, 0.43, 0.83, 1.06, 1.17, 1.28, 1.34, 1.36], "bonds_at_the_top_A": ["In: 1 Se at 2.68, 2 Se at 2.76, 2 Te at 3.01, 1 Te at 3.35", "In: 1 Te at 2.73, 1 Te at 2.80, 2 Te at 2.84"], "largest_force_left_at_the_top_eV_per_A": 0.016}}, "other_forms_in_larger_cells": {"search": "The learned potential PET-MAD relaxed 96 shaken starts in cells of 1×1, 2×1, 1×2, 3×1 and 2×2, on the polar form's lattice. r²SCAN+rVV10 then roughly relaxed its lowest other forms, which can lead back to one that is listed above.", "r²SCAN+rVV10": [{"cell": "1×1", "energy_over_the_polar_form_meV_per_cell": 0.0, "space_group_within_0.1_A": "Cm", "size_of_its_step_V": 0.81, "thickness_A": 7.21}, {"cell": "1×2", "energy_over_the_polar_form_meV_per_cell": 1.0, "space_group_within_0.1_A": "P1", "size_of_its_step_V": 0.23, "thickness_A": 7.02}]}, "r²SCAN+rVV10_structure_relaxed_from_a_polar_start": {"cell_A": [[3.6508, -2.1078, 0.0], [3.6508, 2.1078, 0.0], [0.0, 0.0, 22.0]], "fractional_positions": {"Se": "0.0000 0.0000 0.3360", "In": "0.3333 0.3333 0.3884; 0.6667 0.6667 0.5953", "Te": "0.3333 0.3333 0.5121; 0.0000 0.0000 0.6640"}}, "notes_on_the_results": {"doubts": ["In r²SCAN+rVV10, r²SCAN, PBEsol, PBEsol with spin–orbit coupling and LDA the gap of the relaxed form is under 0.15 eV, or closed (bands that overlap can show as a negative gap, or as a small positive one). So small a gap is rough, since the k-mesh and the smearing can move it by a few hundredths of an eV or more.", "At HSE06's coarser settings r²SCAN+rVV10's energy with no polar shift is 106.4 meV, in place of 90.8, so HSE06's is rough.", "In PBEsol and LDA the gap closes with no polar shift or at the top, so those energies depend more on the k-mesh."]}, "run_times": ["r²SCAN+rVV10 relaxation in VASP, 9 runs (5 atoms): 114 to 587 s each on 8 vCPUs (AMD EPYC, Intel Xeon).", "r²SCAN+rVV10 single point and bands in VASP, 2 runs (5 atoms): 104 to 108 s each on 16 vCPUs (AMD EPYC, Intel Xeon).", "r²SCAN+rVV10 relaxation in VASP, 14 runs (5 to 10 atoms): 251 to 1,854 s each on 16 vCPUs (AMD EPYC, Intel Xeon).", "r²SCAN+rVV10 elastic band in VASP, 2 runs (5 atoms): 614 to 1,865 s each on 32 vCPUs (AMD EPYC, Intel Xeon).", "r²SCAN+rVV10 single points in VASP, 9 runs (5 to 10 atoms): 68 to 194 s each on 16 vCPUs (AMD EPYC, Intel Xeon).", "r²SCAN+rVV10 single points in VASP, 20 runs (5 atoms): 102 to 472 s each on 32 vCPUs (AMD EPYC, Intel Xeon).", "r²SCAN relaxation in VASP, 8 runs (5 atoms): 86 to 451 s each on 8 vCPUs (AMD EPYC, Intel Xeon).", "r²SCAN single point and bands in VASP, 2 runs (5 atoms): 108 to 125 s each on 16 vCPUs (AMD EPYC).", "r²SCAN relaxation in VASP, 12 runs (5 atoms): 486 to 1,996 s each on 16 vCPUs (AMD EPYC, Intel Xeon).", "r²SCAN elastic band in VASP, 2 runs (5 atoms): 1,985 to 2,114 s each on 32 vCPUs (AMD EPYC).", "r²SCAN single points in VASP, 8 runs (5 atoms): 65 to 209 s each on 16 vCPUs (AMD EPYC, Intel Xeon).", "r²SCAN single points in VASP, 20 runs (5 atoms): 82 to 260 s each on 32 vCPUs (AMD EPYC, Intel Xeon).", "PBEsol relaxation in VASP, 19 runs (5 atoms): 50 to 1,564 s each on 8 vCPUs (AMD EPYC, Intel Xeon).", "PBEsol single point and bands in VASP, 2 runs (5 atoms): 88 to 128 s each on 8 vCPUs (AMD EPYC).", "PBEsol single point and bands with spin–orbit coupling in VASP, 2 runs (5 atoms): 217 to 322 s each on 16 vCPUs (AMD EPYC).", "PBEsol single point and bands in VASP (5 atoms): 96 s on 16 vCPUs (Intel Xeon).", "PBEsol single point and bands with spin–orbit coupling in VASP (5 atoms): 507 s on 32 vCPUs (Intel Xeon).", "PBEsol elastic band in VASP (5 atoms): 1,349 s on 32 vCPUs (AMD EPYC).", "PBEsol single points in VASP, 8 runs (5 atoms): 41 to 221 s each on 8 vCPUs (AMD EPYC, Intel Xeon).", "PBEsol single points in VASP, 20 runs (5 atoms): 63 to 267 s each on 16 vCPUs (AMD EPYC, Intel Xeon).", "LDA relaxation in VASP, 19 runs (5 atoms): 51 to 1,704 s each on 8 vCPUs (AMD EPYC, Intel Xeon).", "LDA single point and bands in VASP, 2 runs (5 atoms): 56 to 74 s each on 8 vCPUs (AMD EPYC, Intel Xeon).", "LDA single point and bands in VASP (5 atoms): 70 s on 32 vCPUs (AMD EPYC).", "LDA elastic band in VASP, 3 runs (5 atoms): 288 to 1,806 s each on 32 vCPUs (AMD EPYC, Intel Xeon).", "LDA single points in VASP, 8 runs (5 atoms): 40 to 54 s each on 8 vCPUs (Intel Xeon).", "LDA single points in VASP, 21 runs (5 atoms): 67 to 246 s each on 16 vCPUs (AMD EPYC, Intel Xeon).", "HSE06 single point in VASP, 17 runs (5 atoms): 246 to 812 s each on 32 vCPUs (AMD EPYC, Intel Xeon).", "r²SCAN+rVV10 single points with spin in VASP (5 atoms): 899 s on 16 vCPUs (Intel Xeon).", "r²SCAN+rVV10 single points with spin in VASP (5 atoms): 252 s on 8 vCPUs (AMD EPYC).", "a search for other forms with the learned potential PET-MAD (20 atoms): 163 s on 16 vCPUs (AMD EPYC).", "r²SCAN+rVV10 single points in VASP (5 atoms): 48 s on 8 vCPUs (AMD EPYC)."]}